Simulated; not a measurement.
{"formula": "FeSO4", "space_group": "Cmcm", "property": "altermagnetism and spin splitting", "method": {"name": "r²SCAN+U (U = 2.5 eV on Fe)", "program": "dft", "known_error": "Its classing of a given order agreed with a second analysis for all 137 antiferromagnets in our tests, so it is as sure as the calculated order and structure."}, "notes": ["The remaining notes are on the crystal's structure and ground state.", "In our tests on oxides, the gap in r²SCAN with a U missed measured ones by 0.5 eV on average, and was about as often too wide as too narrow.", "r²SCAN+U can choose the wrong magnetic order, or give one to a crystal that really has none."], "structure": {"cell": {"a": 5.274, "b": 8.01, "c": 6.607}, "sites": [["Fe", "4a", 0, 0, 0], ["S", "4c", 0, 0.3491, 0.25], ["O", "8f", 0, 0.2484, 0.0651], ["O", "8g", 0.2312, 0.4574, 0.25]], "relaxed_in": "r²SCAN+U (U = 2.5 eV on Fe)", "starting_structure": "a calculated one from the Materials Project"}, "values": {"is_altermagnet": false, "largest_spin_moment_within_a_sphere_μB": 3.46, "best_other_order_less_best_altermagnet_meV_per_magnetic_atom": -1.5}, "measured": ["Measured: ordered moment 4.1 μB (orthorhombic, for Fe, 4.2 K).", "Measured: ordered moment 4.1 μB (CrVO4 type, for Fe)."], "ground_state": {"method": "r²SCAN+U", "program": "dft", "energy_above_hull_meV_per_atom": 0, "magnetic_order": "antiferromagnetic"}, "notes_on_the_results": {"notes": ["In the calculated order, spins are parallel out to 3.30 Å, and opposed in all of the Fe–Fe pairs at 4.79 Å and in none at 5.27 Å. The real crystal's pattern can be another.", "It isn't an altermagnet, since a translation takes one spin's atoms to the other's, which makes the two spins' bands the same at every k-point. Of the orders that were searched, the best altermagnet lies 1.5 meV per Fe higher. That compares the best order of each sort on the structure and k-points of the search's rougher runs, and so leaves out what each gains by relaxing."]}}